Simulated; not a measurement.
{"property": "energy of a planar fault", "host": "GaSb", "host_structure": "zinc-blende", "fault": "twin lamella three spacings thick on (1 1 1)", "series": ["The twin lamella three spacings thick on (1 1 1) in zinc-blende crystals", "Planar faults in zinc-blende GaSb"], "definition": "The energy is the excess over the perfect crystal, for each unit of the fault's area. The energy is the whole inclusion's, with both its faces.", "method": "r²SCAN, with plane waves and PAW, in a periodic cell of 30 atoms with no vacuum, and one fault in its 53 Å. The stacking defines the structure, so none was searched for. The atoms and the cell relaxed along the normal, keeping the threefold symmetry. The plane waves faded out smoothly about a cutoff of 360 eV, with Gaussian smearing of 0.01 eV, and energies are taken to zero width. It was relaxed on 6×6×1 k-points, and its energy is on 11×11×1. The DFT code's search for lower electronic states ran on each final structure, and included magnetic ones. HSE06, PBEsol and LDA repeated it as single points on r²SCAN's structures, at 300, 300 and 300 eV. The structures were scaled by 0.997 for PBEsol and 0.986 for LDA, which brings the pure host to that functional's own volume. HSE06 took the coarser mesh, and its energies add r²SCAN's change from that to the finer one. TASK gave band edges alone. There is no spin–orbit coupling, and no vibration or temperature. Neighbours are listed out to 3.24 Å, or to 1.22 times the nearest one's distance if that is more.", "known_errors": "Against measured intrinsic, I2 and single Shockley faults in 20 semiconductors, the median error was 10% (6 mJ/m²) in r²SCAN, 11% in HSE06, 18% in PBEsol and 29% in LDA. r²SCAN missed by a factor of 1.7 to 4.6 in ZnO, where it was low, and in GaN, InN, BeO, ZnS and ZnSe, where it was high. Other stackings' energies weren't checked. Cells half as long again moved 14 faults' energies by 1.2 mJ/m² (0.5%) on average, and at most by 9 (2.5%).", "fault_energy_mJ_per_m2": {"r2SCAN": 45.8, "HSE06": 40.9, "PBEsol": 42.1, "LDA": 43.5}, "agreement": "The methods agree on the sign. They span 4.9, or 11% of their mean size.", "band_edges": {"about": "These are one-electron levels of the repeated cell, with no exciton. Each shift is from the perfect crystal's edge, aligned by the atoms' potentials midway between faults, and a narrowing over the gap means that the bands overlap. r²SCAN looked for the edges at the crystal's valleys and along lines of the plane's zone, and the other functionals took its best k-points, which are in the cell's first two reciprocal vectors. A share is a level's within 8 Å of a fault's middle, where 33% of the atoms lie. A level that the fault binds weakly or repels depends on the faults' spacing, and on the field that their steps of potential leave between them. A shift away from the gap comes from the repetition, and a lone fault has none. Against 12 measured falls of an exciton's energy at stacking faults, HSE06's narrowing had a median error of 23% (0.03 eV). It was within 15% for six of seven faults in 4H-SiC and 78% too large for the (4,1) fault, and 31 to 52% too small in GaN, ZnO and GaAs. Other boundaries' levels weren't checked. Cells half as long again moved five narrowings by 0.02 eV (14%) on average, and more than doubled 3C-SiC's, which is polar.", "HSE06": {"perfect_gap_eV": 0.764, "narrowing_eV": -0.001, "last_filled_level": {"shift_eV": 0.011, "share_near_a_fault": 0.54, "k_in_the_plane": [0.0, 0.0]}, "first_empty_level": {"shift_eV": 0.012, "share_near_a_fault": 0.31, "k_in_the_plane": [0.0, 0.0]}}, "r2SCAN": {"perfect_gap_eV": 0.42, "narrowing_eV": 0.007, "last_filled_level": {"shift_eV": 0.02, "share_near_a_fault": 0.54, "k_in_the_plane": [0.0, 0.0]}, "first_empty_level": {"shift_eV": 0.013, "share_near_a_fault": 0.3, "k_in_the_plane": [0.0, 0.0]}}, "TASK": {"perfect_gap_eV": 0.866, "narrowing_eV": 0.006, "last_filled_level": {"shift_eV": 0.017, "share_near_a_fault": 0.51, "k_in_the_plane": [0.0, 0.0]}, "first_empty_level": {"shift_eV": 0.011, "share_near_a_fault": 0.3, "k_in_the_plane": [0.0, 0.0]}}, "agreement_on_the_narrowing": "Every method is within 0.01 of zero."}, "rise_in_an_electron's_potential_energy_across_the_fault_towards_the_cation_face_eV": {"r2SCAN": -0.017, "HSE06": -0.016, "PBEsol": -0.017, "LDA": -0.019}, "at_the_fault_r2SCAN": {"energy_for_each_cell_of_the_plane_meV": 46.5, "area_of_that_cell_ang2": 16.28, "on_the_coarser_mesh_mJ_per_m2": 44.4, "expansion_along_the_normal_ang": 0.025, "before_relaxing_mJ_per_m2": 47.5, "layers_by_cubic_or_hexagonal_stacking": "cccccchcchccccc", "nearest_inequivalent_atoms": [{"element": "Sb", "height_ang": -3.98, "stacking": "hexagonal", "neighbours_ang": "3 Ga at 2.656, 1 Ga at 2.672", "bader_charge_e": -0.38}, {"element": "Ga", "height_ang": -3.1, "stacking": "cubic", "neighbours_ang": "4 Sb at 2.655", "bader_charge_e": 0.38}, {"element": "Sb", "height_ang": -0.44, "stacking": "cubic", "neighbours_ang": "4 Ga at 2.654", "bader_charge_e": -0.38}, {"element": "Ga", "height_ang": 0.44, "stacking": "cubic", "neighbours_ang": "4 Sb at 2.655", "bader_charge_e": 0.38}, {"element": "Sb", "height_ang": 3.09, "stacking": "cubic", "neighbours_ang": "4 Ga at 2.656", "bader_charge_e": -0.38}, {"element": "Ga", "height_ang": 3.98, "stacking": "hexagonal", "neighbours_ang": "3 Sb at 2.657, 1 Sb at 2.672", "bader_charge_e": 0.38}]}, "perfect_crystal_r2SCAN": {"space_group": "F-43m (216)", "unstrained_cell_to_which_the_indices_refer": {"a_ang": 6.132, "b_ang": 6.132, "c_ang": 6.132, "alpha": 90.0, "beta": 90.0, "gamma": 90.0}, "bulk_modulus_at_fixed_shape_and_sites_GPa": 54, "unstrained_gap_eV": 0.42, "atoms": [{"element": "Sb", "neighbours_ang": "4 Ga at 2.655", "bader_charge_e": -0.38}, {"element": "Ga", "neighbours_ang": "4 Sb at 2.655", "bader_charge_e": 0.38}]}, "structure_r2SCAN": {"space_group": "P3m1 (156)", "cell_ang": [[4.336, 0.0, 0.0], [2.168, 3.755, 0.0], [0.0, 0.0, 53.134]], "atoms_ang": ["Ga 0.000 0.000 -0.012", "Sb 0.000 0.000 2.644", "Ga 4.336 2.504 3.527", "Sb 4.336 2.504 6.184", "Ga 2.168 1.252 7.067", "Sb 2.168 1.252 9.723", "Ga 0.000 0.000 10.607", "Sb 0.000 0.000 13.263", "Ga 4.336 2.504 14.147", "Sb 4.336 2.504 16.803", "Ga 2.168 1.252 17.686", "Sb 2.168 1.252 20.341", "Ga 0.000 0.000 21.229", "Sb 0.000 0.000 23.901", "Ga 2.168 1.252 24.789", "Sb 2.168 1.252 27.442", "Ga 4.336 2.504 28.324", "Sb 4.336 2.504 30.979", "Ga 0.000 0.000 31.867", "Sb 0.000 0.000 34.539", "Ga 4.336 2.504 35.427", "Sb 4.336 2.504 38.080", "Ga 2.168 1.252 38.963", "Sb 2.168 1.252 41.619", "Ga 0.000 0.000 42.502", "Sb 0.000 0.000 45.158", "Ga 4.336 2.504 46.042", "Sb 4.336 2.504 48.698", "Ga 2.168 1.252 49.582", "Sb 2.168 1.252 52.238"]}, "run_times": ["r²SCAN relaxation of the perfect crystal, in the DFT code (2 atoms): 9 s on 8 vCPUs (AMD EPYC).", "r²SCAN relaxation of a fault, with single points of it and of the perfect crystal, in the DFT code (30 atoms): 227 s on 16 vCPUs (Intel Xeon 6975P-C).", "HSE06 single points on r²SCAN's structures, in the DFT code (30 atoms): 1,023 s on 16 vCPUs (Intel Xeon).", "PBEsol search for the perfect crystal's volume, in the DFT code (2 atoms): 5 s on 8 vCPUs (AMD EPYC).", "PBEsol single points on r²SCAN's structures, in the DFT code (30 atoms): 145 s on 16 vCPUs (Intel Xeon).", "LDA search for the perfect crystal's volume, in the DFT code (2 atoms): 4 s on 8 vCPUs (AMD EPYC).", "LDA single points on r²SCAN's structures, in the DFT code (30 atoms): 69 s on 16 vCPUs (Intel Xeon 6975P-C).", "TASK single points on r²SCAN's structures, in the DFT code (30 atoms): 200 s on 16 vCPUs (Intel Xeon)."]}